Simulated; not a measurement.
{"formula": "Sc4Ru2CuSn", "space_group": "R-3m", "property": "orbital make-up of the electronic states", "method": {"name": "r²SCAN, with Löwdin's projections of the states", "program": "our DFT code", "known_error": "In our tests on 61 crystals, our DFT code and VASP agreed within 0.05 eV on a centre and 1 point on a share nine times in ten, but another choice of orbitals often changes a share by 10 to 60% of itself, and typically moves a centre by 0.1 eV, or by 0.3 for an early metal's d and 0.7 for a metal's p."}, "notes": ["Our DFT code projects the states on free atoms' orbitals, made orthogonal by Löwdin's method, and our own script averages over energy, so counts and shares are approximate.", "A shell's centre is the mean energy of the middle 80% of its filled states, over all its element's atoms, and its marks are the means around their 10% and 90% points. Its count includes its share of the bonds, so a formally empty shell has one too.", "Energies are from the Fermi level, and states are counted down to −12 eV, or −17 for Sc 3d, Sn 5s and Sn 5p. A shell may have gaps between its marks, so its centre is a mean and needn't be a level. Weight in a distant band can pull a mark far out, and the centre too.", "Densities of states are of both spins, and are converged to about 5%, except beside narrow peaks and in dips. Those at the Fermi level are averaged over about 0.1 eV, so beside a steep edge they take in its tail.", "The rest of the states lies in shells that aren't named, such as most elements' outer s, or in no orbital, as between the atoms. Most metals' empty p shells aren't projected on, so their neighbours' counts and shares take in part of that weight.", "The d shell of Sc is wide enough to take in part of the neighbours' states, so its weight in the filled states and at the Fermi level can be too high.", "These states are calculated without spin–orbit coupling, which would split Sn 5p."], "values": {"filled_shells": {"Sc 3d": {"electrons_per_atom": 1.9, "centre_eV": -2.07, "lower_mark_eV": -4.1, "upper_mark_eV": -0.4}, "Ru 4d": {"electrons_per_atom": 7.6, "centre_eV": -2.03, "lower_mark_eV": -3.4, "upper_mark_eV": -1.1}, "Cu 3d": {"electrons_per_atom": 9.7, "centre_eV": -3.33, "lower_mark_eV": -3.6, "upper_mark_eV": -2.4}, "Sn 5s": {"electrons_per_atom": 1.4, "centre_eV": -8.24, "lower_mark_eV": -8.9, "upper_mark_eV": -4.4}, "Sn 5p": {"electrons_per_atom": 3.2, "centre_eV": -3.01, "lower_mark_eV": -4.6, "upper_mark_eV": -0.7}}, "states_at_the_fermi_level_per_eV_per_atom": 0.54, "mean_states_per_eV_per_atom_in_ranges_from_the_fermi_level": {"−1.5 to 0 eV": 0.58, "−0.3 to 0 eV": 0.51, "0 to 0.3 eV": 0.45, "0 to 1.5 eV": 0.66}, "shares_at_the_fermi_level_percent": {"Sc 3d": 43, "Ru 4d": 29, "Sn 5p": 6, "Cu 3d": 4, "Sn 5s": 2, "the rest": 17}, "states_at_the_fermi_level_per_eV_per_atom_of_its_element": {"Sc 3d": 0.46, "Ru 4d": 0.63, "Cu 3d": 0.17, "Sn 5s": 0.092, "Sn 5p": 0.25}}, "structure": {"cell": {"a": 4.649, "c": 22.855}, "sites": [["Sc", "6c", 0, 0, 0.1178], ["Sc", "6c", 0, 0, 0.3694], ["Ru", "6c", 0, 0, 0.2488], ["Cu", "3a", 0, 0, 0], ["Sn", "3b", 0, 0, 0.5]], "relaxed_in": "r²SCAN", "starting_structure": "a calculated one from the Alexandria database"}, "ground_state": {"method": "r²SCAN", "program": "our DFT code", "energy_above_hull_meV_per_atom": 82, "magnetic_order": "none"}, "notes_on_the_results": {"notes": ["Within 1.5 eV of the Fermi level the density of states, per eV and atom and averaged over about 0.1 eV, is highest (1.20) at the upper end of that range. Within 1.5 eV of the Fermi level it is lowest (0.35) at −1.05 eV."]}, "run_times": {"this_property": ["Our DFT code, r²SCAN single point with density of states (8 atoms, 9×9×9 k-mesh, 17×17×17 k-mesh for the density of states): 26 s on 16 vCPUs (AMD EPYC)."]}}